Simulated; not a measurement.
{"defect": "a dangling bond on N, backed by two Si", "passivant": "H", "place": "0.2 Å into the Si from interface 2, Si(110) under nitrided SiO₂", "stack": "nitrided SiO₂ on Si(110)", "series": ["one dangling bond's passivants (at H131, a dangling bond on N, backed by two Si) in a stack of nitrided SiO₂ on Si(110), by the passivant", "H on the dangling bonds in a stack of nitrided SiO₂ on Si(110)", "H, at the dangling bond that H131 leaves in a stack of nitrided SiO₂ on Si(110), and in stacks of the same bonding, by the channel's share of Ge"], "model": "The clean cell has 235 atoms and is 10.9 × 11.5 Å in the plane. It repeats 19 Å of Si and 13 Å of amorphous SiO₂, with no vacuum. In the plane the Si has r²SCAN's lattice constant (a = 5.444 Å). The film is one small, fully bonded network of about 2.3 g/cm³, which stands in for the glass. It has five N atoms near interface 1 and three near interface 2, but its band edges and permittivity are taken as the pure oxide's. The channel's atoms with one, two and three bonds to O or N number 11, 0 and 0 at interface 1, and 10, 0 and 1 at interface 2. The cell is one of 48 networks that were annealed by switching bonds under a model of springs, with four H atoms on chosen sorts of site. The learned potential PET-MAD relaxed the lowest, and r²SCAN chose among eight for a low energy, a clean gap, a small field in the channel and a usual density. The cell was aged until 47 anneals and pushes with PET-MAD proposed nothing that r²SCAN put 0.01 eV lower. r²SCAN then relaxed its atoms and its period. A real interface has many local structures, and this is only one.", "method": "Plane-wave PAW DFT in our DFT code, with waves that fade out about a cutoff of 510 eV and end at 561, the one k-point (¼, ¼, ¼) and 0.01 eV of Gaussian smearing. The meta-GGA r²SCAN and the screened hybrid HSE06 each relaxed all the atoms, at a fixed lattice. The learned potential PET-MAD, which knows no charge, relaxed 21 starts of the bare defect and 14 with the passivant, and proposed their forms. Rough neutral single points, and then the relaxed states' orbitals, suggested which charges could be stable with the Fermi level between about -1.6 and 2.7 eV on HSE06's scale below. No charge past ±4 was tried, nor past ±2 in a cell that differs from the clean one only by an O atom or an added H. r²SCAN relaxed the likeliest forms, and any that were built by rule, with the charge +4, +1, 0 or −1 when bare and +2, +1 or 0 with the passivant. In each charge that the passivated one held, it also relaxed any new form among the lowest two that another learned potential found from those forms and 32 or more distortions. HSE06 relaxed the lowest of them, and further starts. Each charge's lowest state was then solved again with a free spin and a search for lower electronic states. A charge counts only if it stays at the defect, and its periodic images are removed by this study's own solution of Komsa and Pasquarello's model for layered dielectrics. The single points are only of the charges that HSE06 holds. So small a cell can't show a shallow level. A layer's band edges are calculated apart, in the same functional on a k-mesh, and lined up by the potential at its inner atoms. They are the bulk material's, and lack a thin layer's confinement, though a monolayer's are those of the lone sheet. A crystal's have r²SCAN's shift from spin–orbit coupling, which nothing else has, and a glass's lie in the tails of its bands. No energy has vibrations or temperature.", "known_errors": "Against 10 measured activation energies of H₂'s reaction with dangling bonds and of the H's loss, with zero-point terms, HSE06 was 0.35 eV off on average (16% of their size). That missed our marks, but beat predicting no change between like cases. The others' mean misses were: HISS 0.36 eV (17%), r²SCAN 0.39 eV (18%). At the Si and Ge of a channel, its barriers counted from H₂ in the gas were on average 0.33 eV too low (21%), and its energies to free an H atom 0.48 eV too high (18%). Some of the measured barriers count from H₂ dissolved in the oxide, which could move that first error by 0.1 eV (6%) either way. Those are all in Si, SiGe, SiC or SiO₂, and no other material's, passivant's or step's energy was checked. r²SCAN's anharmonic X–H stretches were on average 2.6% from 12 measured ones, some of them on free surfaces. That failed our check, as it did no better between like cases than predicting no change. Against 10 measured levels of dangling bonds at Si and SiC under SiO₂, HSE06 was 0.58 eV off on average (28% of the gap). That failed our check, as it did no better between like cases than predicting no change. On Si its +1/0 levels were on average 0.31 eV too low (28%), and its 0/−1 levels 0.13 eV too high (12%). On SiC those of a C adatom over a second-layer C, which may not be the measured centre, were 2.01 eV too high (62%). Against 46 measured levels of main-group defects in bulk crystals, placed in the middle of such stacks' channels, HSE06 gave a value for 43, and was 0.13 eV off on average (7% of the gap). That missed our marks, but beat predicting no change between like cases. Against 24 measured levels of transition metals placed likewise, HSE06 was 0.18 eV off on average (13% of the gap). That passed our check. Against 9 measured levels in insulators, which are less surely assigned, HSE06 gave a value for 7, and was 0.54 eV off on average (8% of the insulator's calculated gap), mostly too low. That missed our marks, but beat predicting no change between like cases. Against 36 measured valence offsets at insulators, HSE06 was 0.73 eV off on average (36% of their size), mostly too low. That missed our marks, but beat predicting no change between like cases. HSE06's isotropic hyperfine couplings were a median of 22% from 9 measured ones. That missed our marks, but beat predicting no change between like cases. A 4×4 k-mesh moved r²SCAN's formation energies of seven defects by up to 0.03 eV (about 1%) in a stack on Si that is 12 Å wide, and a Si vacancy's by 0.18 eV (about 5%) in one of 11 Å. The search for forms had one round unless the method says two, and it can miss a lower one, above all in a glass. After one round, a harder search put some charge over 0.1 eV lower in r²SCAN in 18 of 70 random defects, by 0.55 eV on average (19% of those formation energies) and up to 1.3. After two, a third round did so in 8 of 50 others, by 0.47 eV on average (23% of those formation energies) and up to 1.0. A state with fewer than two unpaired electrons had our DFT code's light search for lower electronic states, and its standard one lowered none of 180 such states. In 139 defects, VASP's r²SCAN levels on the same structures differed by 0.02 eV on average (0.8% of the first layer's HSE06 gap). In 73 cases drawn at random, a wider search from another seed found a passivated form over 0.1 eV lower in r²SCAN for 21, by up to 3.44 eV (74% of its binding energy). In 69 cases, VASP's r²SCAN binding energy on the same structures differed by 0.03 eV on average (0.5%).", "notes": ["The passivated site is the clean stack's own, which was built round this H.", "In each charge the search preferred forms in which the passivant stays as a cap on that atom. One with other bonds can be lower.", "The lone interstitial: In HSE06's charge +1 it brings the new bond O201–H236. In HSE06's charge −1 it brings the new bond Si166–H236.", "Where a charge has rebonded, that goes into its binding and reaction energies too.", "Bare: In HSE06's charge +1 and 0 every held start rebonded, so that the defect left the site at which it was made, or spread into the glass. A level to a charge that stayed includes that rearrangement, which needn't be undone when the carrier returns.", "Bare: At a level outside the gap of Si, one of the two charges would in time give its carrier to those bands. It stays at the defect here, since this thin cell's gap is wider or its own atoms hold it.", "With the passivant: Other charges were tried only in r²SCAN, which gave none that HSE06 took up. This cell can't show a shallow level.", "With the passivant: The defect may have further levels in its own layer's wider gap, since a charge whose orbital lies in the bands of Si can't be kept on it here."], "conventions": "Edges, levels and orbitals count from each functional's own valence edge of Si, where that layer comes nearest to the bare defect, though a lone interstitial inside that layer counts from the edge at its own place. A built-in field makes that edge vary with depth, which moves any energy that changes the charge. A binding energy is what it takes to remove the passivant, and a reaction energy is negative where passivation gives energy off. An energy at an edge or at mid-gap has the Fermi level there in Si, and each defect in its lowest held charge. Atoms keep their numbers in the clean stack, added ones follow those, and z runs across the layers. Each near atom is at its periodic image nearest the defect, so a bond may cross the cell's edge. An IAO charge is an atom's charge in our DFT code's intrinsic atomic orbitals.", "band_edges_eV": {"HSE06": {"Si": {"valence": 0.0, "conduction": 1.13}, "amorphous SiO₂": {"valence": -3.64, "conduction": 3.83}}, "HISS": {"Si": {"valence": 0.0, "conduction": 1.41}, "amorphous SiO₂": {"valence": -4.14, "conduction": 4.4}}, "TASK": {"Si": {"valence": 0.0, "conduction": 1.0}, "amorphous SiO₂": {"valence": -3.44, "conduction": 5.05}}, "r²SCAN": {"Si": {"valence": 0.0, "conduction": 0.76}, "amorphous SiO₂": {"valence": -3.07, "conduction": 3.29}}, "G₀W₀ from HSE06, in the bulk crystal, on HSE06's scale, with no like correction to the defect's levels": {"known_error": "G₀W₀'s edges aren't shown to be better than the hybrids'. It has no vertex terms or vibrations, its gap of Si is 1.41 eV, or 26% over the 1.12 measured at room temperature, and a start from r²SCAN made seven crystals' gaps 6 to 15% narrower.", "Si": {"valence": -0.55, "conduction": 0.86}}}, "binding_energy_eV": {"against a free H atom": {"with both in charge 0": {"HSE06": 3.41, "HISS": 3.48, "r²SCAN": 3.35}, "at the valence edge": {"HSE06": 2.82, "HISS": 2.81, "r²SCAN": 3.01}, "at mid-gap": {"HSE06": 3.39, "HISS": 3.48, "r²SCAN": 3.35}, "at the conduction edge": {"HSE06": 3.41, "HISS": 3.48, "r²SCAN": 3.35}}, "against interstitial H, as found at one place 5.3 Å into the amorphous SiO₂": {"at the valence edge, where HSE06 gives that the charge +1": {"HSE06": 1.14, "r²SCAN": 1.6}, "at mid-gap, where HSE06 gives that the charge +1": {"HSE06": 2.27, "r²SCAN": 2.32}, "at the conduction edge, where HSE06 gives that the charge −1": {"HSE06": 2.36, "r²SCAN": 2.23}}}, "reaction_energy_at_mid-gap_eV": {"exchanging atoms with H₂ molecules": {"HSE06": -1.12, "HISS": -1.21, "r²SCAN": -1.01}}, "effect on the gap of Si": {"bare, it has a deep level in the gap, with a charge that has rebonded; with the passivant, it is neutral across the gap": ["HSE06", "HISS", "r²SCAN"]}, "lowest_held_charges_as_the_Fermi_level_rises_through_that_gap": {"bare": {"HSE06": ["+1", "0"], "HISS": ["+1", "0"], "TASK": ["+1", "0"], "r²SCAN": ["+1", "0"]}, "passivated": {"HSE06": ["0"], "HISS": ["0"], "r²SCAN": ["0"]}}, "charge_transition_levels_eV": {"bare": {"+1/0": {"HSE06": 0.59, "HISS": 0.67, "TASK": 0.4, "r²SCAN": 0.34}, "0/−1": {"HSE06": 1.39, "HISS": 1.7, "TASK": 1.13, "r²SCAN": 1.12}}, "passivated": "No deep level was found."}, "agreement_of_the_functionals": {"spread_of_the_binding_energy_at_mid-gap": "0.13 eV, or 4% of HSE06's binding energy", "all_give_the_reaction_with_the_elements_one_sign": true, "all_give_one_effect_on_the_gap": true}, "bare_at_mid-gap_in_HSE06": [{"charge": "+1", "net_spin_moment_mu_B": 0, "atoms": [{"atom": "N130", "bonds_angstrom": {"Si3": 1.689, "Si160": 1.744, "Si1": 1.78}, "bond_angles_degrees": [104.1, 118.7, 129.4], "iao_charge": -1.06, "iao_charge_in_the_clean_stack": -1.04}, {"atom": "Si1", "bonds_angstrom": {"O199": 1.606, "N130": 1.78, "Si7": 2.317, "Si23": 2.403}, "bond_angles_degrees": [92.7, 101.7, 110.4, 111.1, 118.3, 122.8], "iao_charge": 0.9, "iao_charge_in_the_clean_stack": 0.51}, {"atom": "Si3", "bonds_angstrom": {"N130": 1.689, "Si4": 2.312, "Si14": 2.318}, "bond_angles_degrees": [116.7, 117.7, 125.4], "iao_charge": 0.63, "iao_charge_in_the_clean_stack": 0.4}], "new_bonds_angstrom": {"Si1–N130": 1.78}, "broken_bonds_angstrom": {"Si1–Si3": 2.74}, "largest_move_of_a_host_atom_angstrom": {"within 5 Å": 1.26, "beyond": 0.32}, "localised_orbitals": [{"eV": 0.75, "spin": "both", "filling": 0.0, "share_on_the_near_atoms": 0.63, "largest_shares": {"Si3": 0.35}}], "included_correction_for_periodic_images_eV": 0.03}], "passivated_in_HSE06": [{"charge": "0", "net_spin_moment_mu_B": 0, "atoms": [{"atom": "N130", "bonds_angstrom": {"H131": 1.015, "Si160": 1.688, "Si3": 1.711}, "bond_angles_degrees": [110.2, 117.5, 131.9], "iao_charge": -1.04, "iao_charge_in_the_clean_stack": -1.04}, {"atom": "H131", "bonds_angstrom": {"N130": 1.015}, "iao_charge": 0.33, "iao_charge_in_the_clean_stack": 0.33}], "distances_across_the_defect_angstrom": {"N130–H131": 1.01}, "largest_move_of_a_host_atom_angstrom": {"within 5 Å": 0.01, "beyond": 0.0}, "included_correction_for_periodic_images_eV": 0.0, "near_atoms_angstrom": {"N130": [-0.04, 0.37, 0.34], "H131": [0.04, -0.37, -0.34], "Si160": [0.76, 1.75, -0.22], "Si3": [-1.04, 0.11, 1.7], "O232": [0.29, -1.87, -1.52], "O180": [0.97, 1.37, -1.77], "O224": [2.2, 2.01, 0.44], "O194": [2.31, -2.06, 0.13], "N129": [-0.04, 3.29, -0.14], "Si146": [1.32, -2.92, -0.81], "Si4": [-2.14, -1.99, 1.62], "O221": [-2.05, -1.23, -2.57], "Si1": [-2.32, 2.08, 1.72], "Si149": [-0.77, -2.19, -2.71], "Si14": [0.4, -0.01, 3.57], "Si156": [2.17, 0.96, -2.75], "O199": [-3.18, 2.19, 0.33], "O187": [0.44, -3.86, 0.19], "O195": [2.03, -0.51, -3.36]}}], "hydrogen's_vibrations_in_r²SCAN": {"charge": "0", "stretches_with_only_that_bond's_atoms_moving_per_cm": [{"bond": "N130–H131", "length_angstrom": 1.016, "with_H": {"harmonic": 3440, "anharmonic_fundamental": 3253}, "with_D": {"harmonic": 2514, "anharmonic_fundamental": 2414}}], "harmonic_modes_of_its_H_with_all_other_atoms_held_per_cm": [505, 1180, 3329], "their_zero_point_energy_eV": {"H": 0.311, "D": 0.22}}, "charges_tried_and_not_held_with_the_passivant": {"r²SCAN": {"+2": "a hole lay in the stack's own filled states, wholly or in part", "+1": "a hole lay in the stack's own filled states, wholly or in part"}}, "run_times": ["r²SCAN relaxation in our DFT code, 42 runs (234 to 236 atoms): 43 to 938 s each on 16 vCPUs (AMD EPYC, AMD EPYC 9755, Intel Xeon, Intel Xeon 6975P-C).", "search of the defect's forms with the learned potential PET-MAD, 4 runs (234 to 236 atoms): 356 to 514 s each on 16 vCPUs (AMD EPYC, Intel Xeon).", "r²SCAN single point with a search for lower states in our DFT code, 8 runs (234 to 236 atoms): 89 to 415 s each on 16 vCPUs (AMD EPYC, Intel Xeon).", "r²SCAN rough single points on the proposed forms in our DFT code, 11 runs (234 to 236 atoms): 28 to 261 s each on 16 vCPUs (AMD EPYC, Intel Xeon, Intel Xeon 6975P-C).", "HSE06 relaxation in our DFT code, 5 runs (235 to 236 atoms): 224 to 1,979 s each on 16 vCPUs (AMD EPYC, Intel Xeon).", "HSE06 single point with a search for lower states in our DFT code, 4 runs (234 to 235 atoms): 28 to 41 s each on one H200.", "HSE06 relaxation in our DFT code, 4 runs (234 atoms): 15 to 21 s each on one H200.", "HISS single point with a search for lower states in our DFT code, 3 runs (234 atoms): 48 to 88 s each on one H200.", "HISS single point with a search for lower states in our DFT code (235 atoms): 48 s on one H100.", "TASK single point with a search for lower states in our DFT code, 4 runs (234 to 235 atoms): 95 to 410 s each on 16 vCPUs (AMD EPYC, Intel Xeon).", "relaxations with a learned potential, and not DFT, 7 runs (235 to 236 atoms): 5 to 10 s each on one shared H100.", "HSE06 single point with a search for lower states in our DFT code, 4 runs (235 to 236 atoms): 513 to 1,099 s each on 32 vCPUs (AMD EPYC, AMD EPYC 9755, Intel Xeon).", "HISS single point with a search for lower states in our DFT code (235 atoms): 581 s on 32 vCPUs (AMD EPYC).", "r²SCAN displacements of hydrogen in our DFT code (235 atoms): 319 s on 16 vCPUs (AMD EPYC)."]}